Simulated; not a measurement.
{"step": "SiH3I* → SiH2I* + H*", "face": "ScSi(010)", "about": "Part of a network of reactions for the thermal atomic layer deposition of ScSi on itself. The slab was cut from the crystal at rev-vdW-DF2's lattice (a = 3.975, b = 9.870, c = 3.658 Å), and is 7.6 Å thick, with its lowest 50% of atoms held and Sc and Si outermost. In rev-vdW-DF2 it had the lowest surface energy of 26 endings of 9 low-index faces that aren't polar, each in its smallest cell, at chemical potentials midway between those of the film's equilibria with its two neighbouring solids. In rev-vdW-DF2's tests of this slab with Cl, CO and an adatom, a finer k-mesh than the energies' moved an energy of adsorption by up to 0.01 eV (0.6%), a wider cell (where the site was the same) by 0.007 eV (0.3%), and more held layers by 0.02 eV (1.1%), where the percentages are of those energies' mean size. Its low work function can bring the program's warning of density in the vacuum, but 7.5 Å more vacuum moved the energies of HN(CH₃)₂, CH₃ and Br by at most 0.001 eV (0.1% of their binding).", "method": "Plane-wave PAW DFT in our DFT code. rev-vdW-DF2 made the structures and vibrations, from starts that learned potentials proposed, and r²SCAN+rVV10, optB88-vdW and RPBE are single points on those structures. optB88-vdW is close kin to rev-vdW-DF2, so their agreement shows little, and RPBE has no dispersion, so it binds large fragments too weakly. A star marks what is adsorbed. Each fragment is alone in its cell on a clean face, where a film that grows is crowded and rough. Energies are electronic, with no zero-point energy unless they say so. The slab is Sc32Si32, with its lowest 32 atoms held, in a cell of 1.16 nm² by 27.5 Å, with a dipole correction. Its k-mesh is 2×2 shifted for structures and 3×3 for energies, which are extrapolated from a Gaussian smearing of 0.2 eV. Each energy had a search for lower electronic states. rev-vdW-DF2's also tested for a magnet, and the other methods have spin only where it found one. Wavenumbers are with the slab held still, so by the reduced mass the stretch of a bond to one of its atoms is too low, by up to about half where that atom is much the lighter. Reactants and products are each at their lowest found, and apart, from runs that aren't among those timed here. For a metal complex that any cycle doses, a whole silane, H2, O2, O3 and N2O, that is only among the forms in which it lands from the gas. Free molecules and solids were relaxed in rev-vdW-DF2 too, in cells and meshes of their own, and each method has one cutoff for them and the slab. Atoms count as bonded within 1.22 times the sum of their covalent radii plus 0.1 Å, and hollows of different stacking aren't told apart.", "search": "The learned potential PET-MAD began 36 scans and 80 guesses with the bonds half made, and refined the lowest. Another learned potential climbed from 32 copies of the lowest tops. A second search began from a low pose of SiH3I* that DFT had relaxed, and DFT also tried pulling that apart. DFT tried 4 of the lowest paths, and a lower one may exist. Moves between sites and conformers are taken to be faster than the step. One calculator jumped between all these structures, which is the likely cause of any warning on its trajectory's energy.", "known_errors": ["Against 15 barriers of small molecules on Ru, Rh, Ir and NiAl, derived from measurements (three are those of functionals that match molecular beams, one of them RPBE), the mean absolute error was 0.41 eV (46% of the mean size) in rev-vdW-DF2, 0.50 (55%) in r²SCAN+rVV10, 0.35 (39%) in optB88-vdW and 0.16 (18%) in RPBE. On average rev-vdW-DF2 put the 7 from the gas 0.56 eV (77%) too low, the 5 splittings on the surface 0.29 eV (31%) too low and the 3 recombinations 0.28 eV (22%) too high. In rev-vdW-DF2, 29 differences between them of over 0.2 eV (0.87 on average) were 58% off, and 86% had the right sign. So rev-vdW-DF2 missed our pass mark (0.2 eV and 25%, with differences under 50% off and 85% right in sign). RPBE met it. Trends between faces are barely tested. No measured case had a halogen, a precursor or a large ligand, or was on Mo or a silicide.", "A random 162 steps were searched again on PET-MAD alone, about three times as hard and from another seed. In rev-vdW-DF2 its top was over 0.1 eV lower (about 14% of a typical barrier) in 24, and that much higher in 11. Only 10 of the lower ones were converged saddles that lead to the products, and those were at most 0.5 eV lower.", "As a test of the program alone, VASP made r²SCAN+rVV10 single points on the same structures for 1099 steps of smaller fragments without spin. Its barriers differed from our DFT code's by a mean 0.004 eV (0.6% of their mean size), and by at most 0.03."], "outcome": "On the lowest proposed path DFT couldn't converge this step's saddle, so the barrier is only an estimate, which may be too high or too low. The top is no stationary point: DFT relaxed it with its reacting coordinates held where PET-MAD's path was highest, and with springs on any other bond within the adsorbate that was about to part. ", "reaction_energy_eV": {"rev-vdW-DF2": -0.6, "r²SCAN+rVV10": -0.63, "optB88-vdW": -0.61, "RPBE": -0.6, "range": "0.03 eV, 5% of their mean size (0.03 eV without RPBE)", "signs": "agree"}, "in_rev-vdW-DF2": {"apart": {"SiH3I*": "Si to 2 Sc and 1 Si; H to 1 Sc (×2); I to 2 Sc", "H*": "H to 2 Sc", "SiH2I*": "Si to 2 Sc and 1 Si; H to 1 Sc; I to 2 Sc"}, "at_the_top": {"bonds_to_the_slab_Å": {"I5–Sc(s)": [3.01]}, "own_bonds_Å": {"Si1–H2": 1.5, "Si1–H3": 1.49, "Si1–H4": 1.5, "Si1–I5": 2.54}, "bader_charge_e": -0.22, "bader_charges_e": {"Si1": 2.32, "H2": -0.68, "H3": -0.67, "H4": -0.65, "I5": -0.55}, "work_function_eV": {"clean": 2.93, "with_it": 2.87}, "d_band_centre_of_the_bonded_atoms_when_clean_eV": 1.38, "largest_move_of_a_slab_atom_Å": 0.04, "wavenumbers_cm-1": "31i 17 25 58 70 215 228 466 495 794 857 888 2083 2135 2154", "structure_Å": "Si1 0.00 0.00 3.55; H2 1.29 -0.36 2.89; H3 -1.13 -0.80 3.02; H4 0.11 -0.14 5.04; I5 -0.50 2.44 3.04; Sc(s) -0.41 2.25 0.04"}}, "doubts": ["Some of these results are doubtful; see the notes after them."], "notes_on_the_results": {"doubts": ["SiH3I* has a pose 0.40 eV lower in rev-vdW-DF2 that counts as broken, though its Si–I distance is only 3.20 Å, so its energy depends on where a bond is taken to end.", "On PET-MAD the molecule broke as it landed in 30 of 40 tries, so it probably also has a faster way to split than this one."]}, "run_times": ["a search for a fragment's poses with the learned potential PET-MAD (69 atoms): 177 s on 16 vCPUs (AMD EPYC).", "a search for a step's saddles with the learned potential PET-MAD, 2 runs (69 atoms): 638 to 2,882 s each on 16 vCPUs (AMD EPYC, Intel Xeon).", "rev-vdW-DF2 search for a saddle and its ends in our DFT code, with the learned potential PET-MAD choosing the steps, 2 runs (69 atoms): 1,011 to 2,202 s each on 16 vCPUs (AMD EPYC).", "rev-vdW-DF2 relaxation of a slab in our DFT code (64 atoms): 66 s on 16 vCPUs (Intel Xeon).", "rev-vdW-DF2 single point on a slab in our DFT code, with a search for lower electronic states, 3 runs (64 to 69 atoms): 44 to 457 s each on 16 vCPUs (AMD EPYC, Intel Xeon).", "r²SCAN+rVV10 single point on a slab in our DFT code, with a search for lower electronic states, 2 runs (64 to 69 atoms): 198 to 309 s each on 16 vCPUs (Intel Xeon).", "optB88-vdW single point on a slab in our DFT code, with a search for lower electronic states, 2 runs (64 to 69 atoms): 57 to 72 s each on 16 vCPUs (AMD EPYC, Intel Xeon).", "RPBE single point on a slab in our DFT code, with a search for lower electronic states, 2 runs (64 to 69 atoms): 38 to 45 s each on 16 vCPUs (AMD EPYC).", "searches for saddles and their ends with a learned potential, and not DFT (69 atoms): 18 s on one shared H100.", "rev-vdW-DF2 force constants of an adsorbate by finite differences in our DFT code (69 atoms): 534 s on 16 vCPUs (Intel Xeon)."]}